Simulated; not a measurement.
{"formula": "ScTiSbO6", "space_group": "P-31c", "property": "surface energy and band edges", "of": {"face": "(1 0 -1 2)", "termination": "2 O, with 2 O at 0.37 Å and TiSb at 0.69 Å beneath it as cut"}, "method": {"name": "r²SCAN on a slab, with HSE06 for the band edges that are marked so", "program": "dft", "known_error": "In our tests on ten faces, ionisation energies were on average 0.4 eV off in HSE06 and 0.8 in r²SCAN, and up to 1.1 and 1.7 too low (MgO), and seven faces' affinities 0.3 and 0.4 eV off on average, and up to 0.9 and 1.2; the surface energy is untested."}, "notes": ["The band edges are the crystal's own, and leave out the face's states in the gap.", "The cut breaks 6.2 Sc–O (2.15 Å), 3.1 Sb–O (1.98 Å) and 3.1 Ti–O (1.97 Å) bonds per nm², for the two new faces together.", "The slab is bare and stoichiometric. A learned potential (PET-OMat) chose its cut and starting positions, from which r²SCAN relaxed it, with its middle held. A reconstruction may have been missed.", "The values leave out spin–orbit coupling.", "The remaining notes are on the crystal's structure and ground state.", "In a wide-gap oxide of Ti, V, Nb, Ta, Mo or W, the gap in r²SCAN is typically 0 to 15% below the measured edge of absorption, by our tests."], "structure": {"cell": {"a": 5.103, "c": 9.12}, "sites": [["Sc", "2b", 0, 0, 0], ["Ti", "2c", "1/3", "2/3", 0.25], ["Sb", "2d", "2/3", "1/3", 0.25], ["O", "12i", 0.0025, 0.3497, 0.1334]], "relaxed_in": "r²SCAN", "starting_structure": "a calculated one from the Alexandria database", "slab": {"atoms": 108, "thickness_A": 19.0, "surface_cell": {"a": 5.1, "b": 12.7, "gamma": 90.0}}}, "values": {"surface_energy_J_per_m2": 1.0, "ionisation_energy_eV": 7.73, "electron_affinity_eV": 4.54, "ionisation_energy_hse06_eV": 8.52, "electron_affinity_hse06_eV": 4.08, "gap_at_face_eV": 2.87, "filled_surface_states_above_valence_top_eV": 0.32, "tensile_surface_stress_averaged_over_directions_N_per_m": 0.9, "outer_atoms_move_out_from_slab_middle_A": {"O": -0.03}}, "ground_state": {"method": "r²SCAN", "program": "dft", "energy_above_hull_meV_per_atom": 58, "magnetic_order": "none"}, "run_times": {"this_property": ["The learned potential PET-OMat, first guess at the structure, which DFT may not use (18 atoms): 10 s on 4 vCPUs (Intel Xeon).", "The learned potential PET-OMat, screening and relaxations of candidate slabs, 3 runs (at most 128 atoms): from 85 s (1 face) to 11 min (14 faces) on 16 vCPUs (AMD EPYC), summing to 14 min.", "r²SCAN relaxation in a fixed cell, 6 runs (cell with vacuum): from 24 s (72 atoms, 8 k-points, 7 steps) to 76 s (108 atoms, 8 k-points, 5 steps) on 16 vCPUs, summing to 3.7 min.", "r²SCAN single point, 10 runs: from 11 s (36 atoms, 36 k-points) to 2.1 min (108 atoms, 12 k-points, cell with vacuum) on 16 vCPUs, summing to 5.3 min.", "r²SCAN single point, 2 runs (18 atoms): 26 s (64 k-points) and 41 s (90 k-points) on 4 vCPUs (Intel Xeon).", "r²SCAN single point with band energies, 3 runs (108 atoms, cell with vacuum): from 77 s (8 k-points, bands at 22 k-points) to 3.0 min (9 k-points, bands at 14 k-points) on 16 vCPUs, summing to 7.2 min.", "r²SCAN single point with band energies, 2 runs (18 atoms, bands at 1 k-point): 7 s (48 k-points) and 8 s (32 k-points) on 4 vCPUs (Intel Xeon).", "HSE06 single point with band energies (18 atoms, 32 k-points, bands at 1 k-point): 12 s on 16 vCPUs (AMD EPYC).", "HSE06 single point, 3 runs (72 atoms, cell with vacuum): from 53 s (4 k-points) to 57 s (3 k-points) on 16 vCPUs (AMD EPYC), summing to 2.7 min.", "Together these used 9.1 vCPU-hours.", "These runs were for 3 cuts of its faces together."]}}